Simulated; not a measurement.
{"material": "A stack of WSe₂, MoSe₂ and WSe₂, from the bottom, stacked as AbA BcB AbA", "series": ["A stack of WSe₂, MoSe₂ and WSe₂, from the bottom: the stacking changes"], "method": "Plane-wave PAW DFT in VASP, with static nuclei and a dipole correction, for a free-standing stack. It's relaxed in r²SCAN+rVV10 at 380 eV and 12×12 k-points, and again in each of rev-vdW-DF2, optB86b-vdW and LDA, on that method's own lattice. The layers are strained to one lattice, at which their tensions cancel, so there is no moiré. HSE06-D3(BJ) gives single points on the r²SCAN+rVV10 structures, at 350 eV and 9×9 k-points. Levels are generalised Kohn–Sham ones, on the mesh and the lines of symmetry, or for HSE06 on its mesh and at the main method's edges and valleys. Spin–orbit coupling is left out unless it's named, and starts with spin were tried in r²SCAN+rVV10. Each layer's type of structure is assumed, and it may never have been made in that form. The stacking is chosen, and keeps its threefold symmetry. It needn't be the lowest. The FFT grids are set by hand, so that compared runs share them, and VASP warns wherever one is under its accurate size.", "definitions": "A stacking's letters are its planes' sites from the bottom, with capitals for the anions and a space between layers. Two layers are parallel if the sites run the same way from the first plane of each to its second. The binding energy is against the layers alone on the same lattice, per area of one interface, and a spacing is between the facing planes of atoms. The potential's step is the electrostatic potential in the vacuum above less that below, and so is positive where the dipole points up. An electron's vacuum level is that much higher below than above. The polarisation is the dipole per area, which is ε₀ times the step. The moved electrons are those that cross the middle of a gap as the layers are put together.", "known_errors": ["Against measurements, r²SCAN+rVV10's mean absolute error, as a share of their mean, is 16% for the steps of BN's and four dichalcogenides' parallel stacks of 2 to 6 layers (chiefly Wang et al., arXiv:2108.07659, and Cao et al., arXiv:2407.20303; 14 values, mostly too low; 18% in changes between like cases, with 13 of 16 the right way; mark met); 0.3% for hexagonal layers' lattice constants, against their bulk crystals' (11 values, mostly too high; 2.2% in changes between like cases, with 53 of 53 the right way; mark met); 1.6% for the distances between layers' middles, against their bulk crystals' (13 values, mostly too high; 3.4% in changes between like cases, with 67 of 67 the right way; mark met). The marks are our own, and were set beforehand.", "r²SCAN+rVV10's steps are 10% off measured ones in bilayers and 20% in thicker stacks, for BN and dichalcogenides. It puts MoS₂'s above those of WS₂, MoSe₂ and WSe₂, where the one study of all four puts it lowest.", "The LDA has no long-range dispersion. Its binding energies in an early sample of bilayers differ from r²SCAN+rVV10's by 34% (144 cases, mostly below, and 50% at worst).", "Band edges and gaps weren't checked against measurements. These methods' gaps, HSE06's included, are usually under a free layer's quasiparticle gap."], "layers": [{"layer": "WSe₂", "structure": "trigonal prismatic (H)", "r²SCAN+rVV10": {"own_lattice_constant_A": 3.303, "strain_percent": -0.01, "size_of_its_own_step_V": 0.0}}, {"layer": "MoSe₂", "structure": "trigonal prismatic (H)", "r²SCAN+rVV10": {"own_lattice_constant_A": 3.302, "strain_percent": 0.02, "size_of_its_own_step_V": 0.0}}], "each_layer_against_the_one_below": ["parallel", "parallel"], "lattice_constant_A": {"r²SCAN+rVV10": 3.303, "rev-vdW-DF2": 3.297, "optB86b-vdW": 3.295, "LDA": 3.25}, "binding_energy_meV_per_A2": {"r²SCAN+rVV10": 21.7, "LDA": 12.89}, "spacings_from_the_bottom_A": {"r²SCAN+rVV10": [3.258, 3.258], "rev-vdW-DF2": [3.165, 3.165], "optB86b-vdW": [3.179, 3.179], "LDA": [3.056, 3.056]}, "potential's_step_mV": {"r²SCAN+rVV10": 0.0, "rev-vdW-DF2": 0.0, "optB86b-vdW": 0.0, "LDA": 0.0, "HSE06-D3(BJ)": 0.0}, "methods_agree_on_its_sign": "too small to tell", "polarisation_pC_per_m": {"r²SCAN+rVV10": 0.0, "rev-vdW-DF2": 0.0, "optB86b-vdW": 0.0, "LDA": 0.0, "HSE06-D3(BJ)": 0.0}, "electrons_moved_up_across_each_gap_1e12_per_cm2": {"r²SCAN+rVV10": [2.46, -2.46]}, "gap_eV": {"r²SCAN+rVV10": 1.234, "rev-vdW-DF2": 1.105, "rev-vdW-DF2 with spin–orbit coupling": 0.987, "optB86b-vdW": 1.13, "LDA": 1.037, "HSE06": 1.612}, "valence_and_conduction_edges_against_the_vacuum_above_eV": {"r²SCAN+rVV10": [-5.166, -3.932], "rev-vdW-DF2": [-5.16, -4.055], "rev-vdW-DF2 with spin–orbit coupling": [-5.088, -4.101], "optB86b-vdW": [-5.128, -3.998], "LDA": [-5.114, -4.077], "HSE06": [-5.364, -3.752]}, "their_places": {"r²SCAN+rVV10": ["Γ, with 23%, 54% and 23% on the layers from the bottom", "K, with 0%, 100% and 0% on the layers from the bottom"], "rev-vdW-DF2 with spin–orbit coupling": ["K, with 50%, 0% and 50% on the layers from the bottom", "0.56 of the way from Γ to K, with 24%, 52% and 24% on the layers from the bottom"], "HSE06": ["Γ, with 24%, 53% and 24% on the layers from the bottom", "K, with 0%, 100% and 0% on the layers from the bottom"]}, "r²SCAN+rVV10_structure": {"cell_A": [[2.8604, -1.6514, 0.0], [2.8604, 1.6514, 0.0], [0.0, 0.0, 31.0]], "fractional_positions": {"Se": "0.0000 0.0000 0.2338; 0.0000 0.0000 0.3413; 0.3333 0.3333 0.4464; 0.3333 0.3333 0.5536; 0.0000 0.0000 0.6587; 0.0000 0.0000 0.7662", "W": "0.3333 0.3333 0.2875; 0.3333 0.3333 0.7125", "Mo": "0.6667 0.6667 0.5000"}}, "run_times": ["r²SCAN+rVV10 relaxation in VASP, 8 runs (3 atoms): 38 to 112 s each on 8 vCPUs (AMD EPYC).", "r²SCAN+rVV10 relaxation in VASP, 5 runs (3 to 9 atoms): 89 to 292 s each on 16 vCPUs (AMD EPYC, Intel Xeon).", "r²SCAN+rVV10 single point and bands in VASP (9 atoms): 273 s on 16 vCPUs (AMD EPYC).", "rev-vdW-DF2 relaxation in VASP, 11 runs (3 to 9 atoms): 27 to 346 s each on 8 vCPUs (AMD EPYC, Intel Xeon).", "rev-vdW-DF2 single point and bands in VASP (9 atoms): 112 s on 16 vCPUs (Intel Xeon).", "rev-vdW-DF2 single point and bands with spin–orbit coupling in VASP (9 atoms): 303 s on 32 vCPUs (AMD EPYC).", "optB86b-vdW relaxation in VASP, 11 runs (3 to 9 atoms): 34 to 386 s each on 8 vCPUs (AMD EPYC, Intel Xeon).", "optB86b-vdW single point and bands in VASP (9 atoms): 109 s on 16 vCPUs (AMD EPYC).", "LDA relaxation in VASP, 11 runs (3 to 9 atoms): 19 to 210 s each on 8 vCPUs (AMD EPYC).", "LDA single point and bands in VASP (9 atoms): 81 s on 16 vCPUs (AMD EPYC).", "r²SCAN+rVV10 single points with spin in VASP (9 atoms): 768 s on 16 vCPUs (AMD EPYC).", "r²SCAN+rVV10 single points of the layers, together and alone, in VASP (9 atoms): 247 s on 16 vCPUs (AMD EPYC).", "HSE06-D3(BJ) single point in VASP (9 atoms): 2,309 s on 32 vCPUs (AMD EPYC)."]}